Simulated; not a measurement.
{"formula": "Na2Li2B2O5", "space_group": "Cmcm", "property": "surface energy and band edges", "of": {"face": "(1 1 0)", "termination": "half a plane of Na, with Na at 0.38 Å beneath it as cut"}, "method": {"name": "r²SCAN on a slab, with HSE06 for the band edges that are marked so", "program": "dft", "known_error": "In our tests on ten faces, ionisation energies were on average 0.4 eV off in HSE06 and 0.8 in r²SCAN, and up to 1.1 and 1.7 too low (MgO), and seven faces' affinities 0.3 and 0.4 eV off on average, and up to 0.9 and 1.2; the surface energy is untested."}, "notes": ["The band edges are the crystal's own, and leave out the face's states in the gap.", "The cut leaves half of one plane on each side, and a face that ends in a whole plane can have very different values.", "The cut breaks 17.1 Na–O (2.38 to 2.65 Å) and 5.7 Li–O (1.96 Å) bonds per nm², for the two new faces together.", "The slab is bare and stoichiometric. A learned potential (PET-OMat) chose its cut and starting positions, from which r²SCAN relaxed it, with its middle held. A reconstruction may have been missed.", "The remaining notes are on the crystal's structure and ground state.", "The gap in r²SCAN is typically 20 to 30% too narrow, by our tests."], "caution": "Some of these results are doubtful; see the notes after them.", "values": {"surface_energy_J_per_m2": 0.6, "ionisation_energy_eV": 4.59, "electron_affinity_eV": -0.54, "ionisation_energy_hse06_eV": 5.44, "electron_affinity_hse06_eV": -0.82, "gap_at_face_eV": 3.37, "filled_surface_states_above_valence_top_eV": 0.43, "empty_surface_states_below_conduction_bottom_eV": 1.32, "tensile_surface_stress_averaged_over_directions_N_per_m": -0.3, "outer_atoms_move_out_from_slab_middle_A": {"Na": -0.28}}, "structure": {"cell": {"a": 3.275, "b": 9.978, "c": 13.365}, "sites": [["Na", "4a", 0, 0, 0], ["Na", "4c", 0, 0.1235, 0.25], ["Li", "8f", 0, 0.2899, 0.5688], ["B", "8f", 0, 0.4105, 0.1523], ["O", "4c", 0, 0.3552, 0.25], ["O", "8f", 0, 0.3179, 0.0764], ["O", "8f", 0, 0.4561, 0.6355]], "relaxed_in": "r²SCAN", "starting_structure": "a measured one from the Crystallography Open Database", "slab": {"atoms": 132, "thickness_A": 18.7, "surface_cell": {"a": 5.25, "b": 13.37, "gamma": 90.0}}}, "ground_state": {"method": "r²SCAN", "program": "dft", "energy_above_hull_meV_per_atom": 0, "magnetic_order": "none"}, "notes_on_the_results": {"notes": ["The lowest of the face's empty states lies only 0.78 eV under the vacuum level, and so may reach well outside the face."]}, "run_times": {"this_property": ["The learned potential PET-OMat, first guess at the structure, which DFT may not use (22 atoms): 11 s on 4 vCPUs (Intel Xeon).", "The learned potential PET-OMat, screening and relaxations of candidate slabs, 5 runs: from 11 s (at most 128 atoms) to 9.4 min (at most 128 atoms, 12 faces) on 16 vCPUs, summing to 22 min.", "r²SCAN relaxation in a fixed cell, 8 runs (cell with vacuum): from 26 s (44 atoms, 12 k-points, 5 steps) to 1.9 min (132 atoms, 8 k-points, 6 steps) on 16 vCPUs (Intel Xeon), summing to 7.3 min.", "r²SCAN single point, 11 runs: from 8 s (88 atoms, 3 k-points, cell with vacuum) to 91 s (242 atoms, 6 k-points, cell with vacuum) on 16 vCPUs, summing to 6.2 min.", "r²SCAN single point, 4 runs: from 10 s to 39 s (both of those: 44 atoms, 6 k-points, cell with vacuum) on 4 vCPUs, summing to 1.8 min.", "r²SCAN single point with band energies, 4 runs (cell with vacuum): from 62 s (88 atoms, 16 k-points, bands at 29 k-points) to 2.6 min (132 atoms, 8 k-points, bands at 18 k-points) on 16 vCPUs (Intel Xeon), summing to 7.9 min.", "r²SCAN single point with band energies, 2 runs (22 atoms, bands at 1 k-point): 13 s (24 k-points) and 18 s (54 k-points) on 4 vCPUs (Intel Xeon).", "HSE06 single point with band energies (22 atoms, 24 k-points, bands at 1 k-point): 10 s on 16 vCPUs (Intel Xeon).", "HSE06 single point, 4 runs (cell with vacuum): from 26 s (44 atoms, 6 k-points) to 1.7 min (88 atoms, 3 k-points) on 16 vCPUs, summing to 4.1 min.", "Together these used 13 vCPU-hours.", "These runs were for 4 cuts of its faces together."]}}